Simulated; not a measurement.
{"what": "Modifying a surface, as before an etch: O replaced by 2 Cl, on bare Cu₂O(111)", "coverage": "3 exchanges in the cell, which is 2.4 per nm², or 3/4 for each (1×1) cell of the unreconstructed face", "series": "The coverage changes, through 1, 3, 6 and 9 in the cell.", "method": "Plane-wave PAW DFT in our DFT code, with a smooth cutoff centred on 570 eV, a Γ-centred 2×2 mesh, a dipole correction, and Gaussian smearing of 0.02 eV, extrapolated to zero. Slabs and gases were relaxed in r²SCAN+rVV10. RPBE, rev-vdW-DF2 and HSE06 are single points on the r²SCAN+rVV10 structures and lattice, and of those only rev-vdW-DF2 has dispersion. The cell keeps the untreated lattice, so a modified layer can be strained. Energies have no zero-point, thermal or spin–orbit terms, and none is a barrier. Each slab's energy had a search for lower electronic states, spin-polarised ones included (a lighter one in HSE06). Each gas is the lowest of a few shapes, in each functional's own lowest spin, which needn't be the measured ground state.", "starting_surface": "Cu₆₄O₃₂, over 124.0 Å². The slab was cut from the bulk crystal, with 4 trilayers, of which the lowest 2 are held. Its back is bare and relaxed. This is the stoichiometric face, whose singly bonded Cu have sunk sideways, 1.6 Å from their sites, and move easily. A face without them may be more stable, and wasn't tried.", "search": "Basin hopping with short anneals, on the learned potentials PET-MAD-XS and PET-MAD-S (1.6), which have no spin, tried 6,215 structures, with the added atoms on the surface, in its bonds and beneath it. From the lowest, 400 more were tried on another learned potential. The lowest structures with other added elements were also tried here, first on a learned potential. The surface's own atoms could move, but none was added or lost beyond the exchange, which fixes only the net composition. A structure didn't count if a molecule had come off, if two like added atoms had bonded, if one lay among the held atoms, or if it stood over 6 Å above the starting top. DFT calculated 20 of them and relaxed 16, with PET-MAD-S choosing the optimiser's steps. The lowest in this cell needn't be the real surface's form, nor one that it can reach.", "known_errors": "This surface's values haven't been checked against measurements. On elemental metals, r²SCAN+rVV10 overbound 14 measured adatoms by a mean 12% of their bonds (0.41 eV), and RPBE erred by 5%. Against nine measured enthalpies of reactions among main-group gases, the bare electronic energies were off by a mean 2% (0.16 eV) in r²SCAN+rVV10, 8% in RPBE, 5% in rev-vdW-DF2 and 2% in HSE06. Against four of tungsten's fluorides, which also lack spin–orbit coupling, r²SCAN+rVV10 overbound by a mean 7% (0.9 eV). Removal energies haven't been checked against measurements, and aren't etch rates. They can jump by several eV between coverages, with how well the hole heals. Of about 1,600 whose remaining atoms another calculation also reached, a fifth were over 10% lower with the rest in its lowest known form. RPBE's removal energies can be far below the others'. In one test each on Si, TiN and HfO₂, relaxing the slabs in RPBE at its own volume raised them by 1, 5 and 19% (up to 0.65 eV), which closed under a fifth of that difference. A second search, twice as hard and from another seed, ended over 0.05 eV a cell above or below the first in 3 of 78 plain overlayers, and in 33 of 76 rebuilt layers. Those 33 differed by a median 3% of the mean reaction energy (0.04 eV), and four by over 10%. On the same structures and one k-point, VASP differed from our DFT code by a mean 0.7% in both 173 reaction energies (0.01 eV) and 100 removal energies (0.03 eV). Lower structures can still have been missed. A rebuilt layer's shift of levels depends on the structure that its search ended in, which all the methods share. In 76 such layers a second search moved it by a mean 22% (0.24 eV) in r²SCAN+rVV10, and by up to 2 eV, with a change of sign. It moved 78 plain overlayers' shifts by a mean 4%, and seven of those by 0.05 to 0.5 eV. ", "doubts": ["Some of these results are doubtful; see the notes after them."], "lowest_structure_in_r²SCAN+rVV10": "Back bonds broken in the cell, besides those of the atoms that were exchanged: 11. Added atoms that lie beneath a neighbour: 0. Atoms other than H, N, O, S and halogens that lie over 1.2 Å from the starting places that they best match: 6 Cu (up to 3.0 Å; 1 lifted by over 1.5 Å, and at most 1.6). New bonds among the surface's own atoms: 18 Cu–Cu and 2 Cu–O.", "reaction_energies_eV (negative is downhill)": [{"reaction": "O(surface) + 2 HCl(g) → 2 Cl(surface) + H₂O(g)", "mean_from_the_starting_surface": {"r²SCAN+rVV10": -2.74, "RPBE": -2.11, "rev-vdW-DF2": -2.48, "HSE06": -2.3}, "methods_on_its_sign": "they agree", "mean_from_1_to_3_in_the_cell": {"r²SCAN+rVV10": -2.5, "RPBE": -1.73, "rev-vdW-DF2": -2.21, "HSE06": -2.24}}, {"reaction": "O(surface) + Cl₂(g) → 2 Cl(surface) + 1/2 O₂(g)", "mean_from_the_starting_surface": {"r²SCAN+rVV10": -2.18, "RPBE": -1.56, "rev-vdW-DF2": -1.78, "HSE06": -1.64}, "methods_on_its_sign": "they agree"}], "taking_off_an_atom": {"about": "The energy to take one atom of the surface into the gas, alone or with ligands from within 5 Å. PET-MAD-S ranked up to 12 unlike atoms that have enough within that reach, mostly with only their own and the nearest others, and DFT relaxed what the easiest of those left behind. That had no further search, so each value is an upper bound on its reaction's energy in this cell. A lone atom was taken from a modified site. Bonds and moves are net changes, since a like atom can drop into the hole. Only these products were tried.", "from_this_surface": [{"leaves_as": "CuCl(g)", "its_unpaired_electrons_in_r²SCAN+rVV10": 0, "energy_eV": {"r²SCAN+rVV10": 3.15, "RPBE": 1.56, "rev-vdW-DF2": 2.56, "HSE06": 2.16}, "methods_on_the_sign": "they agree", "bonds_cut": {"Cu–O": 1, "Cu–Cu": 5}, "its_ligands": "It had 1 of its 1 ligand already.", "atoms_tried": 12, "largest_move_of_the_rest_Å": 0.35, "doubts": ["Some of these results are doubtful; see the notes after them."], "notes_on_the_results": {"doubts": ["It has little or no gap in r²SCAN+rVV10, and the mesh was chosen for a slab with one.", "In r²SCAN+rVV10 the program warned of: unconfirmed state.", "In RPBE the program warned of: unconfirmed state.", "In rev-vdW-DF2 the program warned of: unconfirmed state."]}}]}, "the_modified_layer": {"about": "All in r²SCAN+rVV10, as means over each group. For the surface's own atoms, two numbers are the values before and after the modification. Bonds are judged by distance. A back bond joins two of the starting surface's atoms, other than H and terminal groups, and counts as broken once it's 25% longer or another atom has gone into it. ICOHP (more negative for a stronger covalent bond, and not a bond energy) and the bond order ICOBI come from our DFT code's own, still provisional projection, and compare only between bonds of the same elements. Bader's charges are left out where their basins are in doubt. Löwdin's depend on the projection, and show only trends.", "added_atoms": [{"atoms": "4 Cl, bonded to 2 Cu", "height_over_those_Å": 1.05, "Bader_charge_e": -0.52, "Löwdin_charge_e": -0.43, "Cl–Cu": {"length_Å": 2.195, "range_Å": [2.11, 2.3], "ICOHP_eV": -2.29, "ICOBI": 0.33}}, {"atoms": "1 Cl, bonded to 1 Cu", "height_over_those_Å": 2.0, "Bader_charge_e": -0.56, "Löwdin_charge_e": -0.51, "Cl–Cu": {"length_Å": 2.078, "ICOHP_eV": -3.23, "ICOBI": 0.49}}, {"atoms": "1 Cl, bonded to 3 Cu", "height_over_those_Å": 1.61, "Bader_charge_e": -0.49, "Löwdin_charge_e": -0.34, "Cl–Cu": {"length_Å": 2.218, "range_Å": [2.15, 2.26], "ICOHP_eV": -1.93, "ICOBI": 0.28}}], "lowest_and_highest_added_atom_over_the_starting_top_Å": [-0.32, 1.43], "mean_distance_to_the_nearest_like_added_atom_Å": {"Cl": 3.78}, "the_surface's_atoms": [{"atoms": "9 Cu, bonded to 1 Cl of the added atoms", "rise_Å": 0.05, "Bader_charge_e": [0.53, 0.55], "change_of_Löwdin_charge_e": 0.02, "back_bonds_an_atom": {"before": 4.3, "kept": 2.6, "broken": 1.1, "lost_in_the_exchange": 0.7, "new": {"Cu": 2.2, "O": 0.1}}, "kept_back_bonds": {"to": "Cu, O", "length_Å": [2.424, 2.535], "ICOHP_eV": [-1.31, -1.16], "ICOBI": [0.188, 0.154]}}, {"atoms": "1 lifted Cu, bonded to 3 Cl of the added atoms", "rise_Å": 1.59, "Bader_charge_e": [0.65, 0.58], "change_of_Löwdin_charge_e": -0.02, "back_bonds_an_atom": {"before": 4.0, "kept": 1.0, "broken": 2.0, "lost_in_the_exchange": 1.0, "new": {"Cu": 2.0}}, "kept_back_bonds": {"to": "Cu", "length_Å": [2.379, 2.523], "ICOHP_eV": [-1.32, -0.7], "ICOBI": [0.26, 0.134]}}], "broken_back_bonds_in_the_cell": 11, "the_cell's_net_and_summed_absolute_moments_μB": {"after": [-0.0, 0.4]}}, "levels_eV": {"about": "The edges are the highest filled and lowest empty levels on the mesh, from the vacuum over the top face. The whole slab's are often states of its untreated back, so the upper half's take only levels with a third or more of their weight above about the starting slab's middle, and can jump by 1 eV or more as a level crosses that share. They are a thin slab's, which may be surface states, and aren't the bulk's ionisation energy or electron affinity.", "edges": {"r²SCAN+rVV10": {"before": {"whole_slab": [-5.18, -4.31], "upper_half": [-5.18, -4.31]}, "after": "little or no gap, with the Fermi level at -5.71"}, "HSE06": {"before": {"whole_slab": [-5.82, -3.77], "upper_half": [-5.82, -3.77]}, "after": {"whole_slab": [-6.26, -5.81], "upper_half": [-6.26, -5.81]}}}, "rise_of_the_vacuum_level_over_the_held_atoms'_potential": {"r²SCAN+rVV10": 0.77, "RPBE": 0.81, "rev-vdW-DF2": 0.7, "HSE06": 0.8}}, "other_structures": {"others_that_r²SCAN+rVV10_relaxed_to_within_0.01_to_0.2_eV_a_cell": 5, "some_with_other_sites_or_bonds (which needn't be the next lowest)": [{"r²SCAN+rVV10_energy_above_this_one_eV_a_cell": 0.04, "added_atoms": "3 Cl bonded to 3 Cu; 2 Cl bonded to 2 Cu; 1 Cl bonded to 1 Cu. Broken bonds of the surface's own: 10. New ones: 17."}, {"r²SCAN+rVV10_energy_above_this_one_eV_a_cell": 0.07, "added_atoms": "5 Cl bonded to 2 Cu; 1 Cl bonded to 3 Cu. Broken bonds of the surface's own: 13. New ones: 21."}, {"r²SCAN+rVV10_energy_above_this_one_eV_a_cell": 0.11, "added_atoms": "3 Cl bonded to 3 Cu; 2 Cl bonded to 2 Cu; 1 Cl bonded to 1 Cu. Broken bonds of the surface's own: 9. New ones: 18."}]}, "structure": {"about": "Relaxed in r²SCAN+rVV10, in Cartesian Å, and without its 48 deepest atoms.", "cell": [[11.965, 0.0, 0.0], [-5.982, 10.362, 0.0], [0.0, 0.0, 28.0]], "added": ["Cl 0.83 10.23 12.01", "Cl 2.82 6.86 11.93", "Cl 4.74 10.29 11.92", "Cl 7.97 5.28 11.71", "Cl -3.23 8.82 11.33", "Cl 5.05 3.56 10.26"], "others": ["Cu 2.79 9.12 11.53", "O -0.23 3.90 10.21", "Cu 6.27 0.16 9.99", "Cu 2.55 0.06 9.92", "Cu 2.76 6.21 9.91", "Cu 11.23 0.22 9.88", "Cu 5.70 5.55 9.73", "Cu -1.73 3.04 9.72", "Cu 7.08 3.07 9.72", "Cu -0.22 5.62 9.71", "Cu 8.46 5.52 9.70", "Cu 1.10 2.82 9.69", "Cu -4.51 8.07 9.62", "Cu -2.00 8.09 9.61", "O -0.21 7.45 9.50", "Cu 1.51 8.36 9.50", "O 8.66 2.10 9.50", "O 5.67 7.41 9.50", "Cu 4.00 8.38 9.47", "Cu 8.73 0.16 9.46", "O 2.57 1.80 9.43", "O 5.69 0.41 8.25", "O 2.76 5.61 8.16", "O 11.67 0.33 8.08", "O 8.73 5.57 7.88", "Cu 5.76 7.32 7.67", "Cu -0.22 7.35 7.67", "Cu 8.72 2.13 7.67", "Cu 2.71 1.95 7.66", "Cu -1.78 9.88 7.57", "Cu -4.73 9.84 7.51", "Cu 1.28 4.70 7.49", "Cu 1.20 9.93 7.49", "Cu 5.71 2.10 7.47", "Cu 2.72 7.34 7.46", "Cu -0.23 2.10 7.46", "Cu -3.22 7.36 7.43", "Cu 4.24 4.77 7.43", "Cu 4.16 9.88 7.42", "Cu -1.68 4.69 7.40", "Cu 7.17 4.66 7.39", "O -0.19 3.82 6.74", "O -3.23 9.07 6.73", "O 5.66 3.80 6.73", "O 2.65 9.05 6.69"]}, "notes_on_the_results": {"doubts": ["It has little or no gap in r²SCAN+rVV10, and the mesh was chosen for a slab with one.", "In HSE06 the program warned of: unconfirmed state."]}, "run_times": ["r²SCAN+rVV10 relaxation of the starting surface in our DFT code, with other functionals' single points (96 atoms): 4,288 s on 16 vCPUs (Intel Xeon).", "r²SCAN+rVV10 relaxations of a gas in our DFT code, with other functionals' single points, 5 runs (2 to 3 atoms): 93 to 800 s each on 8 vCPUs (AMD EPYC).", "relaxations with the treatment undone, on the learned potential PET-MAD-S (1.6): 110 s on 16 vCPUs (AMD EPYC).", "HSE06 single points in our DFT code, from r²SCAN+rVV10's states (96 atoms): 1,711 s on 32 vCPUs (AMD EPYC).", "basin hopping on the learned potentials PET-MAD-XS and PET-MAD-S (1.6), 2 runs (99 atoms): 1,618 to 2,426 s each on 16 vCPUs (AMD EPYC).", "random changes to structures, with no calculation, 2 runs: 8 s each on 4 vCPUs (AMD EPYC).", "relaxations with a learned potential, and not DFT, 3 runs (99 atoms): 2 to 32 s each on one shared H100.", "r²SCAN+rVV10 relaxations of a coverage's candidates in our DFT code, with other functionals' single points (99 atoms): 5,517 s on 32 vCPUs (AMD EPYC).", "r²SCAN+rVV10 relaxations of the surfaces that products leave behind, in our DFT code, with other functionals' single points (97 atoms): 17,314 s on 16 vCPUs (Intel Xeon).", "HSE06 single points in our DFT code, from r²SCAN+rVV10's states (99 atoms): 362 s on one H100."]}